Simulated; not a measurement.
{"formula": "La6SiAs2Se3", "space_group": "C2/m", "property": "electric field gradients and quadrupole couplings", "method": {"name": "r²SCAN+rVV10", "program": "dft", "known_error": "In our tests on 74 crystals, 83 quadrupole couplings of various elements lay typically 10% from the measured ones, and within 25% four times in five, though small ones can be far off."}, "notes": ["The gradients are for atoms at rest. Vzz is the tensor's principal value of largest size. A coupling is the size of eQVzz/h, for the isotope's tabulated quadrupole moment Q (Stone, IAEA, INDC(NDS)-0833, 2021). A site's number counts its element's sites in the structure's order."], "caution": "Some of these results are doubtful; see the notes after them.", "values": {"sites": {"La1": {"Vzz_1e21_V_per_m2": -2.9, "asymmetry": 0.07, "isotope": "139La", "quadrupole_coupling_size_MHz": 14.5, "highest_NQR_line_MHz": 3.1}, "La2": {"Vzz_1e21_V_per_m2": 0.31, "asymmetry": 0.21, "isotope": "139La", "quadrupole_coupling_size_MHz": 1.55, "highest_NQR_line_MHz": 0.33}, "La3": {"Vzz_1e21_V_per_m2": 2.89, "asymmetry": 0.32, "isotope": "139La", "quadrupole_coupling_size_MHz": 14.4, "highest_NQR_line_MHz": 3.05}, "Si": {"Vzz_1e21_V_per_m2": 0.27, "asymmetry": 0.4}, "As": {"Vzz_1e21_V_per_m2": 1.32, "asymmetry": 0.32, "Vzz_axis": "at 55° to its shortest bond (to La)", "isotope": "75As", "quadrupole_coupling_size_MHz": 9.91, "highest_NQR_line_MHz": 5.04}, "Se1": {"Vzz_1e21_V_per_m2": -1.49, "asymmetry": 0.38}, "Se2": {"Vzz_1e21_V_per_m2": -1.49, "asymmetry": 0.21}}}, "structure": {"cell": {"a": 18.957, "b": 4.342, "c": 8.707, "beta": 103.4}, "sites": [["La", "4i", 0.1631, 0, 0.0864], ["La", "4i", 0.1682, 0, 0.5783], ["La", "4i", 0.4986, 0, 0.7576], ["Si", "2a", 0, 0, 0], ["As", "4i", 0.3324, 0, 0.665], ["Se", "2c", 0, 0, 0.5], ["Se", "4i", 0.3324, 0, 0.1677]], "relaxed_in": "r²SCAN+rVV10", "starting_structure": "a calculated one from the Alexandria database"}, "ground_state": {"method": "r²SCAN+rVV10", "program": "dft", "energy_above_hull_meV_per_atom": 7, "magnetic_order": "none"}, "notes_on_the_results": {"notes": ["By Löwdin's projections, As's p orbital along the axis of Vzz holds 1.32 electrons, and the two across it 1.32 each on average. These counts move charge from anions to cations, so they compare only between sites with like neighbours, and to about 0.03 electron. In our tests an imbalance of under 0.2 electron followed the gradient poorly.", "At La1, La2, La3, Si, Se1 and Se2, a coarser mesh of k-points may change the gradient by up to a quarter, or by 0.04 × 10²¹ V/m² where it is small."]}, "run_times": {"this_property": ["r²SCAN+rVV10 single point with electric field gradients, 2 runs (12 atoms): 19 s (288 k-points) and 32 s (600 k-points) on 16 vCPUs (AMD EPYC).", "r²SCAN+rVV10 single point (12 atoms, 288 k-points): 34 s on 16 vCPUs (AMD EPYC).", "Together these used 23 vCPU-minutes."]}}